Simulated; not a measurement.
{"formula": "Ag4InGa", "space_group": "Cmcm", "property": "orbital make-up of the electronic states", "method": {"name": "r²SCAN, with Löwdin's projections of the states", "program": "our DFT code", "known_error": "In our tests on 61 crystals, our DFT code and VASP agreed within 0.05 eV on a centre and 1 point on a share nine times in ten, but another choice of orbitals often changes a share by 10 to 60% of itself, and typically moves a centre by 0.1 eV, or by 0.3 for an early metal's d and 0.7 for a metal's p."}, "notes": ["Our DFT code projects the states on free atoms' orbitals, made orthogonal by Löwdin's method, and our own script averages over energy, so counts and shares are approximate.", "A shell's centre is the mean energy of the middle 80% of its filled states, over all its element's atoms, and its marks are the means around their 10% and 90% points. Its count includes its share of the bonds, so a formally empty shell has one too.", "Energies are from the Fermi level, and states are counted down to −12 eV, or −17 for In 5s, In 5p, Ga 4s and Ga 4p. A shell may have gaps between its marks, so its centre is a mean and needn't be a level. Weight in a distant band can pull a mark far out, and the centre too.", "Densities of states are of both spins, and are converged to about 5%, except beside narrow peaks and in dips. Those at the Fermi level are averaged over about 0.1 eV, so beside a steep edge they take in its tail.", "The rest of the states lies in shells that aren't named, such as most elements' outer s, or in no orbital, as between the atoms. Most metals' empty p shells aren't projected on, so their neighbours' counts and shares take in part of that weight.", "These states are calculated without spin–orbit coupling, which would split In 5p."], "structure": {"cell": {"a": 8.641, "b": 11.045, "c": 4.545}, "sites": [["Ag", "8g", 0.1649, 0.1693, 0.25], ["Ag", "8g", 0.1706, 0.4267, 0.25], ["In", "4c", 0, 0.6765, 0.25], ["Ga", "4c", 0, 0.9362, 0.25]], "relaxed_in": "r²SCAN", "starting_structure": "a calculated one from the Alexandria database"}, "values": {"filled_shells": {"Ag 4d": {"electrons_per_atom": 9.8, "centre_eV": -5.19, "lower_mark_eV": -6.3, "upper_mark_eV": -4.0}, "In 5s": {"electrons_per_atom": 1.3, "centre_eV": -6.01, "lower_mark_eV": -8.5, "upper_mark_eV": -1.3}, "In 5p": {"electrons_per_atom": 2.6, "centre_eV": -3.31, "lower_mark_eV": -6.7, "upper_mark_eV": -0.6}, "Ga 4s": {"electrons_per_atom": 1.3, "centre_eV": -6.47, "lower_mark_eV": -9.7, "upper_mark_eV": -1.3}, "Ga 4p": {"electrons_per_atom": 2.4, "centre_eV": -3.91, "lower_mark_eV": -7.9, "upper_mark_eV": -0.8}}, "states_at_the_fermi_level_per_eV_per_atom": 0.21, "mean_states_per_eV_per_atom_in_ranges_from_the_fermi_level": {"−1.5 to 0 eV": 0.27, "−0.3 to 0 eV": 0.23, "0 to 0.3 eV": 0.24, "0 to 1.5 eV": 0.28}, "shares_at_the_fermi_level_percent": {"In 5p": 29, "Ga 4p": 20, "Ag 4d": 12, "Ga 4s": 7, "In 5s": 7, "the rest": 25}, "states_at_the_fermi_level_per_eV_per_atom_of_its_element": {"Ag 4d": 0.038, "In 5s": 0.089, "In 5p": 0.37, "Ga 4s": 0.093, "Ga 4p": 0.26}}, "ground_state": {"method": "r²SCAN", "program": "our DFT code", "energy_above_hull_meV_per_atom": 41, "magnetic_order": "none"}, "notes_on_the_results": {"notes": ["Within 1.5 eV of the Fermi level the density of states, per eV and atom and averaged over about 0.1 eV, is highest (0.38) at +1.20 eV. Within 1.5 eV of the Fermi level it is lowest (0.20) at +0.55 eV.", "The remaining notes are on the crystal's structure and ground state.", "The crystal's relaxation began in space group C2/c with 12 atoms in the primitive cell, and ended within 0.03 Å of the higher symmetry of space group Cmcm."]}, "run_times": {"this_property": ["Our DFT code, r²SCAN single point with density of states (12 atoms, 200 k-points, 1,500-point k-mesh for the density of states): 1.8 min on 16 vCPUs (Intel Xeon)."]}}